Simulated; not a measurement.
{"material": "amorphous B₂Ge₂O₇ on 4H-SiC", "family": "amorphous insulators on GaN and silicon carbide", "design": {"channel": "4H-SiC", "host": "Ge", "guest": "B", "share": 0.5, "nitrogen": 0}, "what": "one cell of amorphous B₂Ge₂O₇", "formula": "B22Ge22O77", "method": "Quenched from the melt with the learned potential PET-MAD, which also gave the vibrations, and relaxed with its cell in r²SCAN (our DFT code). The gap with vibrations is from one snapshot, so its difference from the gap at rest is noisy. A gap is at Γ. It passes over one filled level for every 20 anions, and up to as many empty ones that are spread over fewer than ten atoms. The optical permittivity is from r²SCAN in VASP.", "check_against_measurements": {"summary": "Barriers for holes were compared with 18 photoemission values from three groups, mostly of simple oxides on GaN. A change of insulator within one group's values was 0.63 eV off, against 1.03 eV for predicting no change, but among the metal oxides alone it was hardly better than predicting no change. Barriers for electrons failed the same check (1.6 eV off, no better than no change), and oxynitrides, the interface's own dipole and the other properties are unchecked.", "properties": {"barrier for holes": {"bar": "missed, with an error in a change of 0.63 eV, where 0.5 was allowed and predicting no change gives 1.03", "least_change_taken_as_resolved": "0.65 eV"}}, "failed": {"barrier for electrons": "an error in a change of 1.63 eV, against a bar of 0.50 and 1.60 for predicting no change"}}, "known_limit": "Against 12 measured cases on GaN and SiC, ten of this method's conduction edges were within about 0.8 eV, as often high as low. MgO's was about 3 eV too low, and that of an oxide of Al and Ti 1.5 eV too high. So a change in the barrier for electrons between insulators was no better than predicting none.", "caveats": ["By our own rule, a cell is partly crystallised if its cations' strongest Bragg peak is over half a perfect crystal's. Glassy ones have 0.15 to 0.4 of it, and some lie between.", "The hybrid's gaps of these glasses can miss those of real films by about 2 eV either way. Silica's is 9.9 eV against a measured 8.9 (Afanas'ev and Stesmans, 2000), and MgO's barriers on GaN are 2.3 eV for holes and 0.1 for electrons, against a measured 1.2 and 2.8 (Supardan and colleagues, 2019)."], "quench_ps": 14.1, "partly_crystallised": false, "density_g_cm3": 2.709, "optical_permittivity_zz": 2.226, "gap_ev": {"r2scan": 4.828, "hse06": 6.062, "dielectric_dependent_pbe0": 9.003, "dielectric_dependent_pbe0_with_vibrations": 8.614}, "cations": {"B": {"anions_around": 3.0, "median_bond_angstrom": 1.37}, "Ge": {"anions_around": 4.0, "median_bond_angstrom": 1.746}}, "largest_force_left_ev_angstrom": 0.019, "structure_from_learned_potential": {"lattice_angstrom": [[12.378, 0.0, 0.0], [0.0, 12.378, 0.0], [0.0, 0.0, 12.378]], "sites_fractional": [["O", 0.9404, 0.9125, 0.5029], ["O", 0.6998, 0.4131, 0.9587], ["O", 0.8577, 0.6705, 0.9521], ["O", 0.9604, 0.7629, 0.3858], ["O", 0.2843, 0.515, 0.1424], ["O", 0.5518, 0.6776, 0.2035], ["O", 0.9112, 0.7353, 0.7498], ["Ge", 0.729, 0.0192, 0.1505], ["O", 0.0251, 0.1494, 0.5359], ["O", 0.9473, 0.399, 0.3285], ["O", 0.9194, 0.1896, 0.2971], ["O", 0.8077, 0.5571, 0.0983], ["O", 0.5778, 0.2748, 0.1138], ["O", 0.5974, 0.8831, 0.4761], ["B", 0.985, 0.4996, 0.3514], ["O", 0.3222, 0.3826, 0.9424], ["Ge", 0.5367, 0.0088, 0.456], ["B", 0.3464, 0.0972, 0.5366], ["O", 0.1996, 0.9112, 0.1586], ["Ge", 0.03, 0.67, 0.7094], ["O", 0.3055, 0.3169, 0.7674], ["Ge", 0.2772, 0.3907, 0.0755], ["Ge", 0.5854, 0.174, 0.0154], ["B", 0.6072, 0.817, 0.5639], ["Ge", 0.6283, 0.5205, 0.7416], ["O", 0.3913, 0.6386, 0.3058], ["B", 0.2735, 0.3895, 0.8428], ["O", 0.5514, 0.8377, 0.6572], ["O", 0.8007, 0.4146, 0.6193], ["B", 0.9717, 0.3411, 0.8831], ["B", 0.0439, 0.2542, 0.5042], ["B", 0.2433, 0.9547, 0.4366], ["O", 0.9273, 0.5869, 0.3188], ["O", 0.1507, 0.1846, 0.6761], ["Ge", 0.5639, 0.7621, 0.7758], ["O", 0.4817, 0.4507, 0.2421], ["B", 0.6365, 0.353, 0.8905], ["O", 0.4129, 0.9658, 0.1274], ["O", 0.7603, 0.5329, 0.4713], ["O", 0.3529, 0.296, 0.1495], ["Ge", 0.369, 0.9991, 0.2591], ["O", 0.223, 0.4, 0.5746], ["B", 0.9254, 0.8671, 0.404], ["O", 0.5599, 0.6404, 0.3909], ["O", 0.0872, 0.9002, 0.0131], ["B", 0.817, 0.6573, 0.0532], ["O", 0.3154, 0.6056, 0.8528], ["O", 0.7579, 0.5647, 0.7802], ["O", 0.0858, 0.006, 0.6523], ["Ge", 0.2524, 0.2779, 0.6431], ["B", 0.6926, 0.798, 0.1076], ["O", 0.689, 0.0801, 0.0298], ["B", 0.2115, 0.575, 0.8271], ["B", 0.0881, 0.112, 0.6192], ["O", 0.4952, 0.0206, 0.3203], ["O", 0.1837, 0.1448, 0.0776], ["O", 0.3103, 0.9163, 0.3569], ["O", 0.5357, 0.6234, 0.7652], ["Ge", 0.6439, 0.191, 0.3503], ["O", 0.9271, 0.3964, 0.9687], ["O", 0.6333, 0.1121, 0.4662], ["B", 0.0921, 0.9004, 0.1255], ["Ge", 0.8109, 0.4261, 0.0437], ["O", 0.6152, 0.2452, 0.8989], ["O", 0.1295, 0.6468, 0.8075], ["O", 0.3493, 0.2002, 0.5758], ["O", 0.674, 0.7282, 0.5575], ["Ge", 0.4809, 0.3141, 0.2076], ["B", 0.5355, 0.6901, 0.0944], ["O", 0.6684, 0.8922, 0.1589], ["O", 0.9755, 0.2109, 0.1191], ["O", 0.1399, 0.3632, 0.0833], ["O", 0.3195, 0.9915, 0.9612], ["O", 0.2568, 0.0546, 0.4869], ["Ge", 0.9372, 0.4203, 0.6526], ["O", 0.9972, 0.3417, 0.5531], ["O", 0.6291, 0.4954, 0.6027], ["B", 0.996, 0.1709, 0.2207], ["O", 0.7964, 0.3433, 0.1555], ["Ge", 0.6914, 0.6531, 0.4371], ["O", 0.0137, 0.886, 0.1986], ["O", 0.9464, 0.3612, 0.7786], ["Ge", 0.2327, 0.8965, 0.0175], ["O", 0.8769, 0.9257, 0.3231], ["O", 0.8677, 0.9943, 0.1433], ["O", 0.0908, 0.1194, 0.2466], ["Ge", 0.1737, 0.4073, 0.4402], ["O", 0.6963, 0.7847, 0.8231], ["Ge", 0.0647, 0.894, 0.5681], ["O", 0.9948, 0.5487, 0.6435], ["O", 0.4577, 0.7999, 0.8608], ["B", 0.9174, 0.9335, 0.2207], ["O", 0.7, 0.1124, 0.2488], ["Ge", 0.847, 0.3118, 0.2832], ["O", 0.2715, 0.7658, 0.9928], ["O", 0.6131, 0.7498, 0.044], ["O", 0.588, 0.4032, 0.8049], ["O", 0.7347, 0.2987, 0.3685], ["O", 0.2878, 0.4289, 0.3606], ["O", 0.7905, 0.7481, 0.1132], ["O", 0.5138, 0.2429, 0.3246], ["O", 0.1611, 0.8895, 0.465], ["B", 0.8918, 0.6852, 0.3504], ["B", 0.4004, 0.0233, 0.0314], ["Ge", 0.3799, 0.7032, 0.9305], ["B", 0.1858, 0.121, 0.1878], ["O", 0.4539, 0.6438, 0.0366], ["B", 0.7314, 0.4788, 0.5627], ["O", 0.1941, 0.4656, 0.8202], ["O", 0.2813, 0.108, 0.2412], ["Ge", 0.8019, 0.691, 0.8253], ["O", 0.1208, 0.2749, 0.4265], ["O", 0.0875, 0.7683, 0.6275], ["O", 0.0461, 0.2595, 0.9036], ["Ge", 0.3534, 0.5098, 0.266], ["B", 0.502, 0.6522, 0.2982], ["O", 0.7825, 0.7101, 0.3475], ["O", 0.4357, 0.0325, 0.5494], ["Ge", 0.0856, 0.2411, 0.0376], ["O", 0.0825, 0.5107, 0.4044], ["O", 0.4633, 0.1062, 0.9983]]}, "structure_after_r2scan": {"lattice_angstrom": [[12.409, 0.028, -0.682], [0.028, 12.213, 0.087], [-0.682, 0.087, 12.446]], "sites_fractional": [["O", 0.9777, 0.9313, 0.4753], ["O", 0.6704, 0.4048, 0.9552], ["O", 0.8633, 0.6541, 0.9637], ["O", 0.9624, 0.7649, 0.3785], ["O", 0.2798, 0.5088, 0.1293], ["O", 0.5264, 0.7057, 0.215], ["O", 0.9064, 0.7294, 0.7638], ["Ge", 0.7343, 0.0245, 0.1367], ["O", 0.0291, 0.1556, 0.5486], ["O", 0.947, 0.4059, 0.3142], ["O", 0.9308, 0.1871, 0.2964], ["O", 0.7927, 0.5434, 0.0962], ["O", 0.5766, 0.2948, 0.123], ["O", 0.6266, 0.8884, 0.4996], ["B", 0.9733, 0.5054, 0.3568], ["O", 0.3527, 0.3947, 0.9381], ["Ge", 0.5625, 0.0136, 0.47], ["B", 0.3714, 0.0992, 0.5403], ["O", 0.2004, 0.8767, 0.134], ["Ge", 0.0164, 0.6672, 0.7125], ["O", 0.3379, 0.3199, 0.7649], ["Ge", 0.2866, 0.3891, 0.0545], ["Ge", 0.5725, 0.1889, 0.029], ["B", 0.6202, 0.8145, 0.5812], ["Ge", 0.6225, 0.5124, 0.7315], ["O", 0.3772, 0.636, 0.3046], ["B", 0.3011, 0.3923, 0.834], ["O", 0.5579, 0.8352, 0.6622], ["O", 0.7906, 0.3984, 0.6175], ["B", 0.9444, 0.3295, 0.8837], ["B", 0.0414, 0.2613, 0.5135], ["B", 0.2653, 0.9384, 0.4538], ["O", 0.8988, 0.5867, 0.3398], ["O", 0.1808, 0.1845, 0.6761], ["Ge", 0.5627, 0.7533, 0.7787], ["O", 0.4703, 0.4447, 0.261], ["B", 0.6027, 0.3478, 0.8817], ["O", 0.4053, 0.9415, 0.1465], ["O", 0.7474, 0.529, 0.474], ["O", 0.3503, 0.2893, 0.143], ["Ge", 0.3739, 0.9796, 0.2748], ["O", 0.2402, 0.4051, 0.5689], ["B", 0.945, 0.8756, 0.3845], ["O", 0.55, 0.6559, 0.399], ["O", 0.077, 0.9335, 0.9954], ["B", 0.8117, 0.6449, 0.0547], ["O", 0.3161, 0.6128, 0.8478], ["O", 0.7548, 0.5523, 0.7808], ["O", 0.11, 0.0047, 0.6551], ["Ge", 0.2753, 0.2808, 0.6394], ["B", 0.6867, 0.7924, 0.0983], ["O", 0.687, 0.1072, 0.0263], ["B", 0.2151, 0.5702, 0.8187], ["B", 0.107, 0.1136, 0.6243], ["O", 0.5028, 0.0049, 0.3372], ["O", 0.17, 0.1343, 0.0896], ["O", 0.3121, 0.8983, 0.3669], ["O", 0.5316, 0.6156, 0.7557], ["Ge", 0.6599, 0.1819, 0.3427], ["O", 0.8921, 0.4048, 0.9407], ["O", 0.6636, 0.1123, 0.4662], ["B", 0.0911, 0.8984, 0.1032], ["Ge", 0.7949, 0.4164, 0.0317], ["O", 0.5557, 0.2499, 0.9021], ["O", 0.1223, 0.6314, 0.8095], ["O", 0.3649, 0.2057, 0.571], ["O", 0.6778, 0.7181, 0.5781], ["Ge", 0.4792, 0.3118, 0.2125], ["B", 0.5074, 0.7157, 0.1049], ["O", 0.673, 0.8964, 0.132], ["O", 0.0233, 0.269, 0.1636], ["O", 0.1546, 0.3542, 0.0095], ["O", 0.3186, 0.0135, 0.9808], ["O", 0.2833, 0.0431, 0.4938], ["Ge", 0.9291, 0.4136, 0.6548], ["O", 0.9944, 0.3499, 0.5553], ["O", 0.6203, 0.489, 0.5939], ["B", 0.0197, 0.188, 0.242], ["O", 0.8035, 0.3176, 0.1337], ["Ge", 0.6857, 0.658, 0.4503], ["O", 0.0194, 0.8868, 0.1759], ["O", 0.9609, 0.3467, 0.7782], ["Ge", 0.2209, 0.9135, 0.9973], ["O", 0.8943, 0.9318, 0.2971], ["O", 0.8713, 0.0061, 0.1215], ["O", 0.1018, 0.1127, 0.2611], ["Ge", 0.1697, 0.4129, 0.4383], ["O", 0.6956, 0.7688, 0.8414], ["Ge", 0.0857, 0.8925, 0.5701], ["O", 0.9692, 0.55, 0.643], ["O", 0.4601, 0.8017, 0.85], ["B", 0.9282, 0.9404, 0.1973], ["O", 0.7013, 0.0921, 0.249], ["Ge", 0.8531, 0.308, 0.27], ["O", 0.2465, 0.8105, 0.9104], ["O", 0.5954, 0.739, 0.0522], ["O", 0.5765, 0.3903, 0.7809], ["O", 0.7455, 0.296, 0.349], ["O", 0.2628, 0.4266, 0.3433], ["O", 0.7841, 0.739, 0.1058], ["O", 0.5241, 0.2274, 0.3215], ["O", 0.1972, 0.8691, 0.4991], ["B", 0.8805, 0.6918, 0.3657], ["B", 0.3999, 0.0205, 0.0642], ["Ge", 0.3627, 0.7301, 0.9137], ["B", 0.1879, 0.1123, 0.1998], ["O", 0.4086, 0.6981, 0.0488], ["B", 0.7202, 0.47, 0.5605], ["O", 0.213, 0.4596, 0.8019], ["O", 0.2899, 0.0936, 0.247], ["Ge", 0.8035, 0.6775, 0.833], ["O", 0.1116, 0.2805, 0.4364], ["O", 0.0672, 0.7666, 0.6316], ["O", 0.9864, 0.2328, 0.9322], ["Ge", 0.341, 0.5052, 0.2636], ["B", 0.4846, 0.6651, 0.3039], ["O", 0.777, 0.7279, 0.3784], ["O", 0.4707, 0.0483, 0.5585], ["Ge", 0.0809, 0.2419, 0.045], ["O", 0.0747, 0.5197, 0.412], ["O", 0.4728, 0.102, 0.0664]]}, "run_times": ["r²SCAN and HSE06 on the channel's crystal in our DFT code (8 atoms): 8 s on 16 vCPUs (Intel Xeon).", "melt, quench and vibrations of the glass with PET-MAD, 6 runs (121 atoms): 1,031 to 1,606 s each on 4 vCPUs (Intel Xeon).", "r²SCAN relaxation of the glass in our DFT code, 6 runs (121 atoms): 335 to 755 s each on 16 vCPUs (AMD EPYC, Intel Xeon).", "levels of the glass in our DFT code, once with HSE06 and twice with dielectric-dependent PBE0, 6 runs (121 atoms): 396 to 539 s each on 16 vCPUs (AMD EPYC, Intel Xeon).", "melt and quench of the insulator on the channel with PET-MAD, 10 runs (290 atoms): 1,185 to 2,046 s each on 16 vCPUs (AMD EPYC).", "r²SCAN relaxation of the stack in our DFT code, 10 runs (386 atoms): 217 to 989 s each on 16 vCPUs (AMD EPYC, Intel Xeon)."]}